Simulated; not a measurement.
{"formula": "Li3Tb2SbS6", "space_group": "C2/m", "property": "effective masses", "method": {"name": "r²SCAN without spin–orbit coupling or phonons, as the bare bands' conductivity masses, averaged over each edge's carriers at 300 K", "program": "Our DFT code and BoltzTraP2 26.3.1", "known_error": "We have no test with 4f electrons in the core, and in our tests against HSE06 with spin–orbit coupling, r²SCAN's mean masses were 8% off for the electrons of 12 semiconductors and 13% off for the holes of nine, which were mostly too light."}, "notes": ["A carrier's mass is the harmonic mean over directions.", "The distance to the next band is the least at one k-point, among the states within 0.1 eV of the edge.", "Real 4f levels, which are left out, can lie within the gap, and then take the place of a band edge.", "Coordinates of k are in the reciprocal axes of the conventional cell.", "The remaining notes are on the crystal's structure and ground state.", "Tb is calculated as trivalent, with its 4f electrons held in the core, so their moment and levels are left out. Its PAW file is pslibrary's, regenerated with an added f projector that was set by agreement with VASP.", "The gap in r²SCAN is usually too narrow, but the 4f levels that are left out, above all Pr's and Tb's, can really lie inside a wide gap, and make the real one narrower still.", "The ground state's values with spin–orbit coupling are our DFT code's without it, plus the changes that VASP finds in r²SCAN, since our DFT code can't add it with our PAW files that hold 4f electrons in the core."], "values": {"electron_mass_mₑ": 0.63, "electron_masses_by_direction_mₑ": {"at 2° from the normal to the ab plane": 0.55, "at 2° from a": 0.66, "along b": 0.7}, "electron_density_of_states_mass_mₑ": 1.5, "effective_density_of_conduction_states_at_300_K_per_cm3": 4.6e+19, "conduction_bottom_at": "zone-boundary point k = (0.5, 0.5, −0.5)", "distance_to_the_next_conduction_band_eV": 0.29, "hole_mass_mₑ": 0.9, "hole_masses_by_direction_mₑ": {"at 5° from a": 0.55, "at 5° from the normal to the ab plane": 1.1, "along b": 1.6}, "hole_density_of_states_mass_mₑ": 1.9, "effective_density_of_valence_states_at_300_K_per_cm3": 6.4e+19, "valence_top_at": "near k = (0.23, 0.04, 0.25)", "distance_to_the_next_valence_band_eV": 0.94}, "structure": {"cell": {"a": 6.789, "b": 11.772, "c": 6.573, "beta": 110.03}, "sites": [["Li", "2a", 0, 0, 0], ["Li", "4g", 0, 0.3424, 0], ["Tb", "4h", 0, 0.1674, 0.5], ["Sb", "2d", 0, 0.5, 0.5], ["S", "4i", 0.2503, 0, 0.7508], ["S", "8j", 0.2504, 0.1661, 0.2486]], "relaxed_in": "r²SCAN", "starting_structure": "a calculated one from the Alexandria database"}, "ground_state": {"method": "r²SCAN", "program": "our DFT code", "energy_above_hull_meV_per_atom": 17, "magnetic_order_without_4f_moments": "none"}, "run_times": {"this_property": ["Our DFT code, r²SCAN single point with band energies, 5 runs (12 atoms, 36 k-points): from 6 s (bands at 76 k-points) to 21 s (bands at 320 k-points) on 16 vCPUs (Intel Xeon), summing to 68 s.", "Our DFT code, r²SCAN single point with band energies (12 atoms, 36 k-points, bands at 1 k-point): 13 s on 4 vCPUs (Intel Xeon).", "BoltzTraP2, band interpolation and Boltzmann transport (12 atoms, 3 bands, 586 irreducible k-points): 6 s on 4 vCPUs (AMD EPYC).", "Together these used 19 vCPU-minutes."]}}